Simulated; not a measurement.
{"formula": "AgAlTeS", "space_group": "Cc", "property": "Bader charges", "method": {"name": "r²SCAN+rVV10, with Bader's analysis of the density", "program": "our DFT code", "known_error": "In our tests on over 100 crystals, our DFT code's and VASP's mean charges of an element differed by 0.01 e in the median, and by about 0.3 e at most, in perchlorates, where our DFT code's match a calculation with all the electrons."}, "notes": ["A Bader charge is not an oxidation state: in a salt it's usually smaller, and in an alloy it also counts how the atoms share the space.", "Our own script averages the atoms' charges, and gives any maximum of the density on a bond between two like atoms of a non-metal or metalloid to those atoms.", "The values leave out spin–orbit coupling.", "The remaining notes are on the crystal's structure and ground state.", "r²SCAN+rVV10 puts Cu's and Ag's filled d levels too high, so such a compound's gap is typically 0.6 to 1.1 eV too narrow, and can close."], "structure": {"cell": {"a": 8.503, "b": 8.535, "c": 6.848, "beta": 125.71}, "sites": [["Ag", "4a", 0, 0.1505, 0], ["Al", "4a", 0.0387, 0.3913, 0.498], ["Te", "4a", 0.1625, 0.1333, 0.746], ["S", "4a", 0.1348, 0.3997, 0.2505]], "relaxed_in": "r²SCAN+rVV10", "starting_structure": "a calculated one from the Open Quantum Materials Database"}, "values": {"mean_charges_e": {"Ag": 0.31, "Al": 2.19, "Te": -1.11, "S": -1.39}, "mean_basin_volumes_Å3": {"Ag": 23.0, "Al": 6.5, "Te": 41.4, "S": 29.9}}, "ground_state": {"method": "r²SCAN+rVV10", "program": "our DFT code", "energy_above_hull_meV_per_atom": 61, "magnetic_order": "none"}, "run_times": {"this_property": ["Our DFT code, r²SCAN+rVV10 single point with Bader charges (8 atoms, 200 k-points): 30 s on 4 vCPUs (AMD EPYC)."]}}